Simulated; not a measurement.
{"film": "amorphous Ga–Zn oxide (Ga:Zn = 1:2)", "defect": "two H in an oxygen vacancy", "method": "Plane-wave PAW DFT in VASP 6.6.1, with the potentials In_d, Ga_d_GW, Zn, O and H, at 450 eV, in a periodic amorphous cell of about 72 metal atoms, made self-consistent at the one k-point (¼, ¼, ¼). Each run begins with a rough one in PBEsol, which in a charged cell gives a BRMIX warning, as it starts from neutral atoms. Every run is a single point at a structure that r²SCAN relaxed in our DFT code, in a cell that a learned potential had quenched. A defect's structure is a minimum from a search about one site. It needn't be the lowest there, nor its charge the stable one. The cell has one defect for about 100 O, and a uniform background cancels any charge. Its O are matched to the perfect film's by the least movement, which also names any vacant site, and a distance from the defect is from the nearest of that site and its H. r²SCAN and LAK are meta-GGAs, and HSE06 is a screened hybrid. A quadrupole coupling, as NMR sees it, is C_Q = eQV_zz/h, where V_zz is the largest principal value in size of the electric field gradient at the nucleus, with the atoms at rest and no spin. η is that tensor's asymmetry, from 0 to 1, and near 1 the sign of C_Q means little. Q is 2.85783 for ²H, −25.58 for ¹⁷O, 772 for ¹¹⁵In, 107 for ⁷¹Ga and 122 for ⁶⁷Zn, in mb (Pyykkö, Mol. Phys. 116, 1328, 2018), the last good to 8%. The cores are frozen, so their polarisation is left out. The atoms described are any H, any hydroxyl's O, the nearest metal to any H on metal and, where electrons are trapped, the nearby metal or pair of metals whose spheres gain most s electrons in r²SCAN. Beside an H, those must also match the metals that hold the electrons in our DFT code. If that leaves no O or no metal, the most changed one is added, which is that within 4 Å whose 1s level the defect moves most, up or down. In, Ga and Zn count as bonded to O within 2.65, 2.35 and 2.5 Å, and to H within 2.45, 2.2 and 2.25, and H to O within 1.3.", "film's_making": "The film is modelled by 7 cubic, periodic and stoichiometric cells of 156 atoms, with no surface and no hydrogen of their own. A learned potential cooled each from a melt, at 30 K/ps from 1,900 to 700 K, at no pressure. Most compositions were cooled more slowly, but those like this one then tend to crystallise. 1 more of this film's cells was dropped for beginning to crystallise. r²SCAN relaxed the cells to zero pressure, though a cube keeps a shear stress of about 1 GPa, and aged them: it put a vacancy (neutral, and +2) or a proton at each O, or a hydride beside each metal atom, relaxed, undid that and relaxed again, and kept any form that was over 0.04 eV lower with no O–O or metal–metal bond. A wider search can still find lower ones. A sputtered or ALD film isn't made so, and its structure may differ.", "known_errors": "Against PySCF's r²SCAN with all electrons in 11 small molecules, the gradients at In, Ga and Zn were on average 10 to 12% too small with the usual potentials, and 2 to 4% with semicore ones, which free the next s and p shells. With either they were about 4% too small at O, and 3% too large at H. In four cells of amorphous InGaZnO₄, semicore potentials raised In's by 10%, Ga's by 9% and Zn's by 4%. No value here is corrected for that. In five defects' cells with the usual potentials, a cutoff of 600 eV or four k-points moved an element's in r²SCAN by under 1% on average. No larger cell was tried, and no second code has repeated a film.", "lab_check": "Against seven measured couplings of Zn, Ga and O in crystalline oxides and hydroxides, r²SCAN's median miss was 20%, which misses our bar of 15%, LAK's 20% and HSE06's 18%. r²SCAN's were 20 to 26% too small at three Ga, 43% at the one Zn, and up to 17% too large at three O. With semicore potentials, which we tried afterwards, its median miss was 18%. We found none at In or H, or in a film.", "series": "Quadrupole couplings: pairs of H in oxygen vacancies in amorphous Ga–Zn oxide (Ga:Zn = 1:2)", "cell": {"name": "cell 1, site 123", "atoms_with_no_defect": "Ga24 Zn48 O84", "side_Å": 12.56, "film's_density_g/cm³": 5.14}, "charge": "+2", "hydrogen_is": "one H on metal and a hydroxyl", "metals_about_the_vacant_site_in_the_perfect_film": "GaZn3", "atoms_within_4_Å_of_the_defect_or_described_below,_by_their_numbers_in_this_cell,_xyz_in_Å": "the vacant site: 0.21 0.27 0.12; H 155: 0.00 0.00 0.00; H 156: 0.68 1.92 2.41; O 86: 0.94 2.79 2.09; Zn 33: -0.99 -0.46 -1.46; Ga 15: 0.68 -1.12 1.31; Zn 59: -1.46 0.79 0.87; O 93: -0.52 0.00 2.35; Zn 37: 0.60 4.11 3.62; O 116: 2.44 -0.40 1.33; Zn 61: 2.89 3.31 2.16; O 133: -2.64 0.01 -0.55; O 84: 1.11 -2.49 0.00; O 94: 0.24 0.11 -2.72; Zn 66: 2.94 0.92 0.10; O 102: -0.88 3.08 4.52; Zn 65: -1.08 3.84 1.04; O 128: -2.24 2.36 1.53; O 115: 2.43 2.22 -1.09; O 77: -1.31 -2.53 -1.59; Zn 42: 1.32 1.63 -2.63; Zn 69: 3.56 0.33 2.87; Ga 3: -1.35 -0.24 4.01; O 146: -0.12 0.30 5.26; Zn 32: -2.50 2.42 3.49; O 103: -1.87 -2.55 1.33; O 79: 2.73 4.31 3.83; Ga 23: 0.46 -3.18 -1.56; O 127: -1.03 5.06 2.68; O 92: 4.24 1.93 2.00; Zn 30: -3.25 -1.29 0.82; O 131: 0.71 -2.39 2.72; O 80: 0.19 4.80 0.05; Zn 46: 1.76 4.00 -0.64; Ga 17: -0.45 2.16 6.08; Ga 13: 1.63 0.12 5.73; O 81: 1.54 1.95 6.21; O 125: 2.97 -0.42 4.56", "nuclei": [{"nucleus": "²H of atom 155", "is": "an H on metal", "neighbours_(and_how_many_O_each_metal_has)": "Zn at 1.83 Å (3 O), Ga at 1.85 Å (4 O), Zn at 1.87 Å (3 O); nearest O at 2.40 and 2.70 Å", "C_Q_MHz": {"r²SCAN": 0.03, "LAK": 0.031, "HSE06": 0.032}, "η": {"r²SCAN": 0.8, "LAK": 0.82, "HSE06": 0.79}}, {"nucleus": "²H of atom 156", "is": "a hydroxyl's H", "neighbours_(and_how_many_O_each_metal_has)": "nearest O at 0.971 and 2.26 Å; its O has Zn at 2.02 Å (4 O), Zn at 2.05 Å (5 O)", "C_Q_MHz": {"r²SCAN": 0.286, "LAK": 0.287, "HSE06": 0.288}, "η": {"r²SCAN": 0.01, "LAK": 0.01, "HSE06": 0.01}}, {"nucleus": "¹⁷O of atom 86", "is": "a hydroxyl's O", "neighbours_(and_how_many_O_each_metal_has)": "Zn at 2.02 Å (4 O), Zn at 2.05 Å (5 O); H at 0.971 Å", "from_the_defect_Å": 0.97, "in_the_perfect_film": "Zn at 1.93 Å (4 O), Zn at 2.01 Å (4 O), Zn at 2.03 Å (4 O), Zn at 2.27 Å (4 O)", "moved_from_there_Å": 0.42, "in_the_perfect_film_in_r²SCAN": {"C_Q_MHz": 5.02, "η": 0.28}, "C_Q_MHz": {"r²SCAN": -6.32, "LAK": -6.55, "HSE06": -6.42}, "η": {"r²SCAN": 0.22, "LAK": 0.17, "HSE06": 0.23}}, {"nucleus": "⁶⁷Zn of atom 33", "is": "the nearest metal to an H on metal", "neighbours": "O at 1.85, 1.94 and 2.09 Å; H at 1.83 Å; nearest metal Zn at 2.69 Å", "from_the_defect_Å": 1.83, "in_the_perfect_film": "O at 1.89, 1.93, 1.96 and 2.45 Å; nearest metal Zn at 3.13 Å", "moved_from_there_Å": 0.45, "in_the_perfect_film_in_r²SCAN": {"C_Q_MHz": 36.8, "η": 0.74}, "C_Q_MHz": {"r²SCAN": -35.4, "LAK": -35.5, "HSE06": -37.2}, "η": {"r²SCAN": 0.4, "LAK": 0.4, "HSE06": 0.36}}], "other_atoms_within_4_Å": {"columns": "the atom (and its neighbours), its distance from the defect in Å, C_Q in MHz in the perfect film in r²SCAN, the same here in r²SCAN, LAK and HSE06, and η here in r²SCAN", "rows": ["Ga 15 (4 O and 1 H, was 5 O) 1.85 -23.6 14.3 14.3 14.7 0.37", "Zn 59 (3 O and 1 H, was 4 O) 1.87 24.8 41.5 42.2 42.1 0.16", "O 93 (Ga2Zn, was Ga2Zn2) 2.26 -2.05 3.65 3.36 3.79 0.93", "Zn 37 (5 O, was 4 O) 2.51 -14.4 17.2 17.6 17.2 0.18", "O 116 (GaZn3) 2.63 1.74 -2.22 -2.06 -2.36 0.70", "Zn 61 (4 O) 2.63 14.0 13.3 13.6 13.6 0.36", "O 133 (Zn4) 2.70 3.28 3.48 3.35 3.62 0.52", "O 84 (Ga2Zn) 2.72 4.68 4.93 4.55 5.13 0.89", "O 94 (Zn3) 2.73 5.02 4.83 4.38 5.04 0.55", "Zn 66 (3 O, was 4 O) 2.80 -35.0 42.7 43.2 -44.0 0.96", "O 102 (GaZn3) 2.87 3.29 3.57 3.35 3.71 0.46", "Zn 65 (4 O) 2.94 26.6 -32.4 -32.7 -34.2 0.56", "O 128 (Zn4) 3.08 3.07 2.16 2.15 2.14 0.35", "O 115 (Zn4) 3.19 2.12 2.14 2.00 2.20 0.74", "O 77 (Ga2Zn2) 3.26 -2.22 1.98 1.94 1.99 0.84", "Zn 42 (4 O) 3.27 -24.7 -24.0 -24.2 -25.4 0.61", "Zn 69 (4 O) 3.33 -12.3 17.2 17.1 17.7 0.94", "Ga 3 (4 O) 3.36 6.2 -7.9 -7.9 -8.2 0.65", "O 146 (Ga3) 3.37 5.33 5.22 4.84 5.42 0.75", "Zn 32 (4 O) 3.40 17.6 -14.0 -14.0 -14.5 0.87", "O 103 (GaZn2) 3.43 4.29 -4.33 -4.01 -4.51 0.92", "O 79 (Zn4) 3.46 5.05 4.63 4.24 4.85 0.10", "Ga 23 (4 O) 3.57 20.9 19.3 19.2 20.0 0.68", "O 127 (GaZn3) 3.59 -1.99 -2.18 -2.01 -2.33 0.66", "O 92 (Zn4) 3.59 2.02 1.79 1.75 1.81 0.72", "Zn 30 (4 O) 3.59 23.4 27.7 28.1 28.2 0.62", "O 131 (Ga2Zn2) 3.69 4.31 3.77 3.60 3.90 0.36", "O 80 (Zn3) 3.76 3.92 3.80 3.51 3.99 0.32", "Zn 46 (5 O) 3.85 -22.3 -23.6 -23.9 -24.6 0.73", "Ga 17 (5 O) 3.85 -10.7 -11.1 -11.4 -11.6 0.37", "Ga 13 (4 O) 3.89 16.3 -16.2 16.3 -17.0 0.99", "O 81 (Ga3) 3.90 4.77 4.71 4.33 4.96 0.51", "O 125 (GaZn3) 3.92 3.31 3.00 2.73 3.18 0.59"]}, "run_times": ["r²SCAN ground state, with core levels and field gradients, in VASP, 2 runs (156 to 157 atoms): 458 to 617 s each on 16 vCPUs (AMD EPYC).", "LAK ground state, with core levels and field gradients, in VASP (157 atoms): 602 s on 16 vCPUs (AMD EPYC).", "HSE06 ground state, with core levels and field gradients, in VASP (157 atoms): 2,725 s on 16 vCPUs (Intel Xeon)."]}